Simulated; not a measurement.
{"formula": "SrPbZn2F8", "space_group": "I-4", "property": "electric field gradients and quadrupole couplings", "method": {"name": "r²SCAN", "program": "dft", "known_error": "In our tests on 74 crystals, 83 quadrupole couplings of various elements lay typically 10% from the measured ones, and within 25% four times in five, though small ones can be far off."}, "notes": ["The gradients are for atoms at rest. Vzz is the tensor's principal value of largest size. A coupling is the size of eQVzz/h, for the isotope's tabulated quadrupole moment Q (Stone, IAEA, INDC(NDS)-0833, 2021). A site's number counts its element's sites in the structure's order.", "Spin–orbit coupling is left out, which can move the gradients at and beside Pb. In our tests it moved some heavy elements' by next to nothing, and Bi's in Bi₂Se₃ by over half.", "We haven't compared a gradient at Pb with measurement, so the known error doesn't cover it.", "The remaining notes are on the crystal's structure and ground state.", "Without spin–orbit coupling, the gap in r²SCAN of a halide of Tl or Pb is typically about 10% too narrow.", "With spin–orbit coupling a gap in r²SCAN is usually too narrow, so it needn't be nearer the real one than the gap without."], "values": {"sites": {"Sr": {"Vzz_1e21_V_per_m2": -1.53, "asymmetry": 0.0, "isotope": "87Sr", "quadrupole_coupling_size_MHz": 11.3, "highest_NQR_line_MHz": 1.88}, "Pb": {"Vzz_1e21_V_per_m2": -2.35, "asymmetry": 0.0}, "Zn1": {"Vzz_1e21_V_per_m2": 2.92, "asymmetry": 0.0, "Vzz_axis": "along c", "isotope": "67Zn", "quadrupole_coupling_size_MHz": 8.63, "highest_NQR_line_MHz": 2.59}, "Zn2": {"Vzz_1e21_V_per_m2": 2.3, "asymmetry": 0.0, "Vzz_axis": "along c", "isotope": "67Zn", "quadrupole_coupling_size_MHz": 6.79, "highest_NQR_line_MHz": 2.04}, "F1": {"Vzz_1e21_V_per_m2": 7.05, "asymmetry": 0.35}, "F2": {"Vzz_1e21_V_per_m2": 7.25, "asymmetry": 0.28}}}, "structure": {"cell": {"a": 5.476, "c": 11.723}, "sites": [["Sr", "2a", 0, 0, 0], ["Pb", "2c", 0, 0.5, 0.25], ["Zn", "2b", 0, 0, 0.5], ["Zn", "2d", 0, 0.5, 0.75], ["F", "8g", 0.1615, 0.2499, 0.8368], ["F", "8g", 0.1675, 0.7497, 0.4162]], "relaxed_in": "r²SCAN", "starting_structure": "a calculated one from the Alexandria database"}, "ground_state": {"method": "r²SCAN", "program": "dft", "energy_above_hull_meV_per_atom": 23, "magnetic_order": "none"}, "run_times": {"this_property": ["r²SCAN single point with electric field gradients (12 atoms, 200 k-points): 22 s on 4 vCPUs (Intel Xeon)."]}}